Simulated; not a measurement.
{"formula": "Zn2Ge2As3P", "space_group": "C2", "property": "effective masses", "method": {"name": "r²SCAN without spin–orbit coupling or phonons, as the bare bands' conductivity masses, averaged over each edge's carriers at 300 K", "program": "The DFT code and BoltzTraP2 26.3.1", "known_error": "In our tests against HSE06 with spin–orbit coupling, r²SCAN's mean masses were 8% off for the electrons of 12 semiconductors and 13% off for the holes of nine, which were mostly too light."}, "notes": ["A carrier's mass is the harmonic mean over directions.", "The distance to the next band is the least at one k-point, among the states within 0.1 eV of the edge."], "structure": {"cell": {"a": 12.392, "b": 5.625, "c": 5.605, "beta": 116.63}, "sites": [["Zn", "4c", 0.1208, 0, 0.8613], ["Ge", "4c", 0.1236, 0.4862, 0.3787], ["As", "2a", 0, 0.7393, 0], ["As", "4c", 0.2499, 0.2405, 0.2488], ["P", "2b", 0, 0.2484, 0.5]], "relaxed_in": "r²SCAN", "starting_structure": "a calculated one from the Open Quantum Materials Database"}, "values": {"electron_mass_mₑ": 0.087, "electron_masses_by_direction_mₑ": {"at 4° from the normal to the bc plane": 0.084, "at 4° from c": 0.087, "along b": 0.089}, "electron_density_of_states_mass_mₑ": 0.08, "effective_density_of_conduction_states_at_300_K_per_cm3": 5.7e+17, "conduction_bottom_at": "Γ", "distance_to_the_next_conduction_band_eV": 0.51, "hole_mass_mₑ": 0.34, "hole_masses_by_direction_mₑ": {"at 3° from a": 0.29, "along b": 0.36, "at 3° from the normal to the ab plane": 0.37}, "hole_density_of_states_mass_mₑ": 0.45, "effective_density_of_valence_states_at_300_K_per_cm3": 7.5e+18, "valence_top_at": "Γ", "distance_to_the_next_valence_band_eV": 0.02}, "ground_state": {"method": "r²SCAN", "program": "dft", "energy_above_hull_meV_per_atom": 3, "magnetic_order": "none"}, "notes_on_the_results": {"notes": ["The remaining notes are on the crystal's structure and ground state.", "At its size, the gap in r²SCAN is typically 20 to 40% too narrow, by our tests, and can be under half the real one."]}, "run_times": {"this_property": ["r²SCAN single point with band energies (8 atoms, 128 k-points, bands at 86 k-points): 51 s on 4 vCPUs (Intel Xeon).", "r²SCAN single point with band energies, 4 runs (8 atoms, 128 k-points): from 14 s (bands at 260 k-points) to 27 s (bands at 296 k-points) on 16 vCPUs, summing to 71 s.", "BoltzTraP2, band interpolation and Boltzmann transport (8 atoms, 5 bands, 606 irreducible k-points): 6 s on 4 vCPUs (Intel Xeon).", "Together these used 23 vCPU-minutes."]}}